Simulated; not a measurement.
{"formula": "Pr3Ni2Ga2", "space_group": "Pbcm", "property": "plasma frequency and Fermi velocity", "method": {"name": "r²SCAN", "program": "Our DFT code and BoltzTraP2 26.3.1", "known_error": "In our tests on 28 metals, its plasma frequencies missed the measured ones by 13% in the median and were mostly too high, most of all in the magnets Fe and FeSn, at 1.7 and 2.6 times the measured."}, "notes": ["BoltzTraP2 interpolated the bands from 2864 irreducible k-points. The sums over the Fermi surface are at 300 K, without spin–orbit coupling. The plasma frequency is Drude's, unscreened. All electrons are taken to have one mean free path λ, which isn't calculated. Correlations that make electrons heavier are left out.", "The remaining notes are on the crystal's structure and ground state.", "Pr is calculated as trivalent, with its 4f electrons held in the core, so their moment and levels are left out. Its PAW file is pslibrary's, regenerated with an added f projector that was set by agreement with VASP."], "values": {"plasma_frequency_eV": 1.66, "rms_fermi_velocity_1e5_m_per_s": 1.97, "resistivity_times_mean_free_path_1e-16_ohm_m2": 38.2, "lowest_plasma_frequency_eV": 1.28, "highest_plasma_frequency_eV": 1.83, "resistivity_times_mean_free_path_along_best_axis_1e-16_ohm_m2": 32.5, "resistivity_times_mean_free_path_along_worst_axis_1e-16_ohm_m2": 57.9}, "structure": {"cell": {"a": 5.71, "b": 8.201, "c": 13.03}, "sites": [["Pr", "4d", 0.1552, 0.2477, 0.25], ["Pr", "8e", 0.3498, 0.6051, 0.5978], ["Ni", "8e", 0.1116, 0.5322, 0.0873], ["Ga", "4c", 0.1407, 0.25, 0], ["Ga", "4d", 0.3287, 0.6009, 0.25]], "relaxed_in": "r²SCAN", "starting_structure": "a calculated one from the Materials Project"}, "ground_state": {"method": "r²SCAN", "program": "our DFT code", "energy_above_hull_meV_per_atom": 7, "magnetic_order_without_4f_moments": "none"}, "notes_on_the_results": {"notes": ["The plasma frequency is 1.83 eV along c, 1.81 along b and 1.28 along a, with a root mean square of 1.66. On their own k-mesh, these sums have 0.59 states per eV and atom at the Fermi level.", "The resistivity times λ is 32.5 × 10⁻¹⁶ Ω m² along b, 32.9 along c and 57.9 along a, with a harmonic mean of 38.2."]}, "run_times": {"this_property": ["Our DFT code, r²SCAN single point with band energies, 16 runs (28 atoms, 105 k-points): from 21 s (bands at 30 k-points) to 4.0 min (bands at 544 k-points) on 16 vCPUs, summing to 27 min.", "BoltzTraP2, band interpolation and Boltzmann transport, 6 runs (28 atoms): from 2 s (15 bands, 75 irreducible k-points) to 48 s (15 bands, 2,864 irreducible k-points) on 4 vCPUs, summing to 66 s.", "Together these used 7.3 vCPU-hours."]}}